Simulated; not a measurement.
{"formula": "Y3RhPt2", "space_group": "Cmmm", "property": "orbital make-up of the electronic states", "method": {"name": "r²SCAN, with Löwdin's projections of the states", "program": "our DFT code", "known_error": "In our tests on 61 crystals, our DFT code and VASP agreed within 0.05 eV on a centre and 1 point on a share nine times in ten, but another choice of orbitals often changes a share by 10 to 60% of itself, and typically moves a centre by 0.1 eV, or by 0.3 for an early metal's d and 0.7 for a metal's p."}, "notes": ["Our DFT code projects the states on free atoms' orbitals, made orthogonal by Löwdin's method, and our own script averages over energy, so counts and shares are approximate.", "A shell's centre is the mean energy of the middle 80% of its filled states, over all its element's atoms, and its marks are the means around their 10% and 90% points. Its count includes its share of the bonds, so a formally empty shell has one too.", "Energies are from the Fermi level, and states are counted down to −12 eV, or −17 for Y 4d. A shell may have gaps between its marks, so its centre is a mean and needn't be a level. Weight in a distant band can pull a mark far out, and the centre too.", "Densities of states are of both spins, and are converged to about 5%, except beside narrow peaks and in dips. Those at the Fermi level are averaged over about 0.1 eV, so beside a steep edge they take in its tail.", "The rest of the states lies in shells that aren't named, such as most elements' outer s, or in no orbital, as between the atoms. Most metals' empty p shells aren't projected on, so their neighbours' counts and shares take in part of that weight.", "The d shell of Y is wide enough to take in part of the neighbours' states, so its weight in the filled states and at the Fermi level can be too high.", "These states are calculated without spin–orbit coupling, which would split Pt 5d."], "structure": {"cell": {"a": 4.892, "b": 14.68, "c": 6.928}, "sites": [["Y", "4k", 0, 0, 0.2482], ["Y", "8n", 0, 0.3324, 0.2475], ["Rh", "4i", 0, 0.1691, 0], ["Pt", "2b", 0.5, 0, 0], ["Pt", "2c", 0.5, 0, 0.5], ["Pt", "4j", 0, 0.1654, 0.5]], "relaxed_in": "r²SCAN", "starting_structure": "a calculated one from the Alexandria database"}, "values": {"filled_shells": {"Y 4d": {"electrons_per_atom": 2.0, "centre_eV": -2.92, "lower_mark_eV": -4.8, "upper_mark_eV": -0.6}, "Rh 4d": {"electrons_per_atom": 8.5, "centre_eV": -2.34, "lower_mark_eV": -3.5, "upper_mark_eV": -1.3}, "Pt 5d": {"electrons_per_atom": 9.0, "centre_eV": -3.56, "lower_mark_eV": -4.4, "upper_mark_eV": -2.2}}, "states_at_the_fermi_level_per_eV_per_atom": 0.47, "mean_states_per_eV_per_atom_in_ranges_from_the_fermi_level": {"−1.5 to 0 eV": 0.42, "−0.3 to 0 eV": 0.49, "0 to 0.3 eV": 0.51, "0 to 1.5 eV": 0.68}, "shares_at_the_fermi_level_percent": {"Y 4d": 46, "Pt 5d": 15, "Rh 4d": 14, "the rest": 26}, "states_at_the_fermi_level_per_eV_per_atom_of_its_element": {"Y 4d": 0.43, "Rh 4d": 0.39, "Pt 5d": 0.21}}, "ground_state": {"method": "r²SCAN", "program": "our DFT code", "energy_above_hull_meV_per_atom": 51, "magnetic_order": "none"}, "notes_on_the_results": {"notes": ["Within 1.5 eV of the Fermi level the density of states, per eV and atom and averaged over about 0.1 eV, is highest (0.99) at the upper end of that range. Within 1.5 eV of the Fermi level it is lowest (0.26) at −0.80 eV."]}, "run_times": {"this_property": ["Our DFT code, r²SCAN single point with density of states (12 atoms, 320 k-points, 1,960-point k-mesh for the density of states): 46 s on 16 vCPUs (AMD EPYC)."]}}